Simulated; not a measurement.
{"formula": "Ni3Se8", "space_group": "R-3", "property": "plasma frequency and Fermi velocity", "method": {"name": "r²SCAN", "program": "The DFT code and BoltzTraP2 26.3.1", "known_error": "In our tests on 28 metals, its plasma frequencies missed the measured ones by 13% in the median and were mostly too high, most of all in the magnets Fe and FeSn, at 1.7 and 2.6 times the measured."}, "notes": ["BoltzTraP2 interpolated the bands from 487 irreducible k-points. The sums over the Fermi surface are at 300 K, without spin–orbit coupling, averaged over magnetic domains. The plasma frequency is Drude's, unscreened. All electrons are taken to have one mean free path λ, which isn't calculated. Correlations that make electrons heavier are left out.", "These are the figures of the magnetic order that is given, and can change much with that order.", "The remaining notes are on the crystal's structure and ground state.", "Without a U, r²SCAN can turn an insulating sulfide or selenide with moments into a metal, as r²SCAN did GaV₄S₈ in our tests, though most such metals had no gap in HSE06 either.", "r²SCAN can give a metal moments that are too large, or that the real one lacks, and can choose the wrong order."], "caution": "The crystal's structure or ground state is in some doubt; see the notes after the results.", "values": {"plasma_frequency_eV": 2.38, "rms_fermi_velocity_1e5_m_per_s": 3.27, "resistivity_times_mean_free_path_1e-16_ohm_m2": 31.4, "lowest_plasma_frequency_eV": 2.26, "highest_plasma_frequency_eV": 2.43, "resistivity_times_mean_free_path_along_best_axis_1e-16_ohm_m2": 30.3, "resistivity_times_mean_free_path_along_worst_axis_1e-16_ohm_m2": 33.7, "spin_polarisation_of_current_percent": 43}, "structure": {"cell": {"a": 8.518, "c": 10.164}, "sites": [["Ni", "9d", 0.5, 0, 0.5], ["Se", "6c", 0, 0, 0.1173], ["Se", "18f", 0.0158, 0.2611, 0.3711]], "relaxed_in": "r²SCAN", "starting_structure": "a calculated one, made by putting other elements into a structure from the Materials Project or the Crystallography Open Database and relaxing it with the learned potential PET-OMat"}, "ground_state": {"method": "r²SCAN", "program": "dft", "energy_above_hull_meV_per_atom": 31, "magnetic_order": "ferrimagnetic", "kind_of_order_is_decided_in_this_method": false}, "notes_on_the_results": {"notes": ["The plasma frequency is 2.43 eV in the ab plane and 2.26 along c, with a root mean square of 2.38.", "The resistivity times λ is 30.3 × 10⁻¹⁶ Ω m² in the ab plane and 33.7 along c, with a harmonic mean of 31.4.", "The mean plasma frequency is 2.01 eV for the majority spin and 1.27 eV for the minority spin, which add in squares. In these sums the two spins have 0.28 and 0.11 states per eV and atom, with root-mean-square velocities of 3.28 and 3.23 × 10⁵ m/s. With one relaxation time, the current's spin polarisation is 43%, in favour of the majority spin.", "The remaining notes are on the crystal's structure and ground state.", "The magnetic order is undecided, since most of the net moment is that of Ni spins, alone or in chains or layers, on which the other spins' couplings largely cancel, and no order was obtained that differs only in that these alternate.", "In its magnetic order, a distortion strains the crystal by up to 0.3%, which is averaged out in the structure that is given."]}, "run_times": {"this_property": ["r²SCAN single point with band energies, 3 runs (11 atoms, 432 k-points, spin-polarised): from 50 s (bands at 487 k-points) to 68 s (bands at 320 k-points) on 16 vCPUs (AMD EPYC), summing to 2.8 min.", "BoltzTraP2, band interpolation and Boltzmann transport, 2 runs (11 atoms, 8 bands): 3 s (182 irreducible k-points) and 4 s (487 irreducible k-points) on 4 vCPUs (AMD EPYC).", "Together these used 46 vCPU-minutes."]}}